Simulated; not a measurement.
{"formula": "MgZnTe2", "space_group": "Pmn2_1", "property": "Seebeck coefficient against doping and temperature", "of": {"carriers": "holes"}, "method": {"name": "Boltzmann equation at a constant relaxation time, on HSE06's bands with spin–orbit coupling, as our own script fitted them to its levels and r²SCAN's", "program": "The DFT code and BoltzTraP2 26.3.1", "known_error": "In our only tests with gaps over 1 eV in r²SCAN, on three oxides and TiCoSb, whose gaps reach 2.2 eV, it fell short of all 14 measured coefficients, typically by a third. Our checks add no k-points between the lines that a note describes, so a value can occasionally be off by several times what they show, above all where many bands cross near an edge, as in a supercell."}, "notes": ["Each mass is that of one parabolic band with as many holes and the same conductivity or Seebeck coefficient.", "The values without an axis are for grains of all orientations side by side.", "While one sign of carrier conducts, the coefficient depends on how the relaxation time changes with energy, and not on its length. The second set of values has scattering in proportion to the density of states, which in doped crystals missed measurements by more, nearly always falling short, and sometimes had the wrong sign.", "The highest power factor is sought among the dopings of 10¹⁷ to 10²¹ per cm³ that give the coefficient the carriers' own sign, and leave the Fermi level within 0.5 eV of the gap.", "Doping only moves the Fermi level in the static crystal's bands, which is crude at 10²¹ per cm³. Phonon drag and polarons are left out, and whether the crystal can be so doped or so heated isn't calculated.", "The remaining notes are on the crystal's structure and ground state.", "The gap in r²SCAN+rVV10 is typically 20 to 30% too narrow, by our tests.", "With spin–orbit coupling a gap in r²SCAN+rVV10 is usually too narrow, so it needn't be nearer the real one than the gap without."], "values": {"net_doping_per_cm3": [1e+18, 1e+19, 1e+20, 1e+21], "seebeck_coefficient_microvolt_per_K": {"300 K": [478, 288, 126, 33], "600 K": [587, 390, 204, 66], "900 K": [645, 448, 255, 98]}, "seebeck_coefficient_with_scattering_by_density_of_states_microvolt_per_K": {"300 K": [386, 204, 80, 16], "600 K": [510, 316, 143, 29], "900 K": [574, 377, 191, 47]}, "seebeck_coefficient_by_axis_microvolt_per_K": {"a": {"300 K": [458, 270, 120, 31], "600 K": [578, 381, 200, 65], "900 K": [641, 444, 253, 99]}, "b": {"300 K": [509, 313, 133, 31], "600 K": [596, 399, 207, 65], "900 K": [648, 450, 256, 96]}, "c": {"300 K": [486, 294, 127, 36], "600 K": [590, 393, 206, 69], "900 K": [648, 450, 258, 98]}}, "conductivity_over_relaxation_time_1e18_per_ohm_m_s": {"300 K": [0.045, 0.44, 4.2, 33], "600 K": [0.041, 0.41, 3.9, 32], "900 K": [0.038, 0.38, 3.7, 31]}, "conductivity_over_relaxation_time_by_axis_1e18_per_ohm_m_s": {"a": {"300 K": [0.062, 0.59, 5.0, 39], "600 K": [0.05, 0.49, 4.6, 37], "900 K": [0.045, 0.45, 4.3, 36]}, "b": {"300 K": [0.031, 0.32, 3.5, 28], "600 K": [0.033, 0.33, 3.3, 27], "900 K": [0.032, 0.32, 3.1, 26]}, "c": {"300 K": [0.041, 0.41, 4.0, 34], "600 K": [0.039, 0.39, 3.8, 33], "900 K": [0.037, 0.37, 3.6, 31]}}, "fermi_level_below_the_valence_band_top_eV": {"300 K": [-0.07, -0.01, 0.08, 0.32], "600 K": [-0.21, -0.09, 0.05, 0.31], "900 K": [-0.37, -0.19, 0.0, 0.29]}, "conductivity_mass_in_electron_masses": {"300 K": [0.63, 0.64, 0.68, 0.84], "600 K": [0.69, 0.69, 0.71, 0.87], "900 K": [0.75, 0.75, 0.76, 0.91]}, "seebeck_mass_in_electron_masses": {"300 K": [0.89, 0.92, 1.0, 1.1], "600 K": [1.0, 1.0, 1.1, 1.1], "900 K": [1.1, 1.1, 1.1, 1.2]}, "highest_power_factor_over_relaxation_time_1e10_W_per_m_K2_s": {"300 K": 6.6, "600 K": 19, "900 K": 32}, "doping_at_that_power_factor_per_cm3": {"300 K": 1e+20, "600 K": 3e+20, "900 K": 5e+20}, "seebeck_coefficient_at_that_power_factor_microvolt_per_K": {"300 K": 122, "600 K": 135, "900 K": 142}, "gap_of_these_bands_eV": 2.43}, "structure": {"cell": {"a": 4.408, "b": 8.892, "c": 6.26}, "sites": [["Mg", "2a", 0, 0.1315, 0], ["Zn", "2a", 0, 0.6169, 0.0024], ["Te", "2a", 0, 0.3843, 0.2641], ["Te", "2a", 0, 0.8656, 0.2341]], "relaxed_in": "r²SCAN+rVV10", "starting_structure": "a calculated one from the Alexandria database"}, "ground_state": {"method": "r²SCAN+rVV10", "program": "dft", "energy_above_hull_meV_per_atom": 15, "magnetic_order": "none"}, "notes_on_the_results": {"notes": ["The bands are r²SCAN's, corrected by a fit to HSE06's own levels at 41 k-points. Near the edges the fit misses a point that is left out of it by about 5 meV, on average.", "The bands have a gap of 2.43 eV, against a gap of 2.11 eV in r²SCAN with spin–orbit coupling.", "Within 0.3 eV of their top, the valence bands have maxima at Γ (one valley) and at Γ (one valley, 0.04 eV lower).", "The sums count the calculated bands' states within 1.2 eV of the band edges, with BoltzTraP2's limit on the Fermi function's argument (fd._FD_XMAX) set to 60. For the second set, our script finds the mean squared velocity at each energy in bins of 0.005 meV, on up to eight randomly shifted k-meshes.", "BoltzTraP2 interpolated the bands from 588 k-points that symmetry leaves distinct, and misses further points near the edges by about 1 meV. The crystal's lattice planes lie up to 8.9 Å apart, so each k-point near a band edge was put on a line of 12 across the zone, at right angles to those planes. As a check, the sums were repeated with lines of half as many, and with a Fourier series that is smoother from one line to the next, each time with other random shifts. That changes the given tables of Seebeck coefficients and conductivities by 2% or less, with a coefficient's size taken as at least 86 μV/K and at most 500."]}, "run_times": {"this_property": ["r²SCAN single point, 2 runs (8 atoms): 10 s (36 k-points) and 17 s (144 k-points) on 4 vCPUs (AMD EPYC).", "r²SCAN single point with band energies, 2 runs (8 atoms, 36 k-points): 13 s (bands at 4 k-points) and 32 s (bands at 78 k-points) on 4 vCPUs (AMD EPYC).", "r²SCAN+SOC single point with band energies, 5 runs (8 atoms, 36 k-points): from 8 s (bands at 12 k-points) to 29 s (bands at 102 k-points) on 16 vCPUs (AMD EPYC), summing to 93 s.", "r²SCAN+SOC single point with band energies, 2 runs (8 atoms, 36 k-points): 16 s (bands at 9 k-points) and 33 s (bands at 4 k-points) on 4 vCPUs.", "Gaussian-process model of a hybrid's correction to the bands, 3 runs: 1 to 2 s each on 4 vCPUs (AMD EPYC), summing to 4 s.", "HSE06+SOC single point with band energies, 2 runs (8 atoms, 16 k-points, light settings): 1.7 min (bands at 18 k-points) and 1.8 min (bands at 14 k-points) on 16 vCPUs (AMD EPYC).", "r²SCAN+SOC single point with band energies, 3 runs (8 atoms, 36 k-points, bands at 124 k-points): 98 s to 2.3 min each on 16 vCPUs (Intel Xeon), summing to 6.1 min.", "BoltzTraP2, band interpolation and Boltzmann transport, 3 runs (8 atoms, 18 bands): from 29 s (588 irreducible k-points) to 36 s (454 irreducible k-points) on 4 vCPUs (AMD EPYC), summing to 99 s.", "BoltzTraP2, band interpolation and search for valleys (8 atoms, 18 bands, 222 irreducible k-points): 7 s on 4 vCPUs (AMD EPYC).", "Together these used 3.2 vCPU-hours."]}}